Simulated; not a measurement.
{"formula": "CuFe2S3", "space_group": "Pnma", "property": "the elastic constants, and the bulk, shear and Young's moduli, in a hybrid", "method": {"name": "small strains in a hybrid, starting from the crystal as relaxed in PBE0", "program": "dft", "run_in": "PBE0", "as_run": ["The DFT code strained the relaxed crystal in PBE0. Its stresses aren't corrected for its coarse k-mesh, since we make no such correction for a magnetic insulator."], "in_general": "The crystal is strained slightly along each independent direction, in the hybrid that relaxed it and its own magnetic order. Each cell's atoms are relaxed on a coarse k-mesh, and r²SCAN's change of stress on a fine one corrects for that, except in a magnetic or correlated insulator, or where a strain nearly closes r²SCAN's gap. The moduli are Hill's means at 0 K. The DFT code relaxes the crystal and each strained cell's atoms, and gives the stresses. Our own scripts combine them and fit the constants."}, "notes": ["The DFT code strained the relaxed crystal in PBE0. Its stresses aren't corrected for its coarse k-mesh, since we make no such correction for a magnetic insulator."], "values": {"bulk_modulus_in_GPa": 65, "shear_modulus_in_GPa": 24, "Young's_modulus_in_GPa": 63}, "structure": {"cell": {"a": 6.307, "b": 11.215, "c": 6.539}, "sites": [["Cu", "4c", 0.1271, 0.25, 0.0849], ["Fe", "8d", 0.1386, 0.0861, 0.5819], ["S", "4c", 0.2623, 0.25, 0.4137], ["S", "8d", 0.2281, 0.5859, 0.4102]], "relaxed_in": "PBE0", "starting_structure": "a measured one from the Crystallography Open Database"}, "notes_on_the_results": {"notes": ["Elastic constants in GPa (atoms relaxed under strains of about 1%, x along a and y in the plane of a and b): C₁₁ = 97.2, C₁₂ = 41.6, C₁₃ = 44.8, C₂₂ = 103, C₂₃ = 54.2, C₃₃ = 103, C₄₄ = 23.4, C₅₅ = 23.0, C₆₆ = 18.5.", "A polycrystal, by Hill's mean: bulk modulus 64.8 GPa, shear modulus 23.5 GPa, Young's modulus 62.9 GPa, Poisson's ratio 0.34."]}, "run_times": {"this_calculation": ["PBE0 relaxation in a fixed cell for the elastic constants, 7 runs (24 atoms, 18 k-points, spin-polarised): from 2.6 min to 4.5 min (both of those: 4 steps) on 16 vCPUs, summing to 24 min."]}}